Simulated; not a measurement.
{"formula": "MgSb4Se7", "space_group": "P-3m1", "property": "electric field gradients and quadrupole couplings", "method": {"name": "r²SCAN+rVV10", "program": "dft", "known_error": "In our tests on 74 crystals, 83 quadrupole couplings of various elements lay typically 10% from the measured ones, and within 25% four times in five, though small ones can be far off."}, "notes": ["The gradients are for atoms at rest. Vzz is the tensor's principal value of largest size. A coupling is the size of eQVzz/h, for the isotope's tabulated quadrupole moment Q (Stone, IAEA, INDC(NDS)-0833, 2021). A site's number counts its element's sites in the structure's order.", "Spin–orbit coupling is left out, which can move the gradients at and beside Sb. In our tests it moved some heavy elements' by next to nothing, and Bi's in Bi₂Se₃ by over half.", "The remaining notes are on the crystal's structure and ground state.", "The ground state's two gaps alone don't show whether spin–orbit coupling has inverted the bands.", "With spin–orbit coupling a gap in r²SCAN+rVV10 is usually too narrow, unless the bands are inverted, so it needn't be nearer the real one than the gap without."], "caution": "The crystal's structure or ground state is in some doubt; see the notes after the results.", "values": {"sites": {"Mg": {"Vzz_1e21_V_per_m2": 0.142, "asymmetry": 0.0, "isotope": "25Mg", "quadrupole_coupling_size_MHz": 0.681, "highest_NQR_line_MHz": 0.204}, "Sb1": {"Vzz_1e21_V_per_m2": -0.87, "asymmetry": 0.0, "Vzz_axis": "along c", "isotope": "121Sb", "quadrupole_coupling_size_MHz": 11.4, "highest_NQR_line_MHz": 3.41}, "Sb2": {"Vzz_1e21_V_per_m2": -0.9, "asymmetry": 0.0, "Vzz_axis": "along c", "isotope": "121Sb", "quadrupole_coupling_size_MHz": 11.8, "highest_NQR_line_MHz": 3.54}, "Se1": {"Vzz_1e21_V_per_m2": 10.0, "asymmetry": 0.0}, "Se2": {"Vzz_1e21_V_per_m2": -4.07, "asymmetry": 0.0}, "Se3": {"Vzz_1e21_V_per_m2": -3.19, "asymmetry": 0.0}, "Se4": {"Vzz_1e21_V_per_m2": 6.74, "asymmetry": 0.0}}}, "structure": {"cell": {"a": 4.014, "c": 22.511}, "sites": [["Mg", "1a", 0, 0, 0], ["Sb", "2d", "1/3", "2/3", 0.1526], ["Sb", "2d", "1/3", "2/3", 0.4164], ["Se", "1b", 0, 0, 0.5], ["Se", "2c", 0, 0, 0.2204], ["Se", "2d", "1/3", "2/3", 0.6525], ["Se", "2d", "1/3", "2/3", 0.934]], "relaxed_in": "r²SCAN+rVV10", "starting_structure": "a calculated one from the Alexandria database"}, "ground_state": {"method": "r²SCAN+rVV10", "program": "dft", "energy_above_hull_meV_per_atom": 24, "magnetic_order": "none"}, "notes_on_the_results": {"notes": ["By Löwdin's projections, Sb1's p orbital along the axis of Vzz holds 0.81 electrons, and the two across it 0.81 each on average; Sb2's p orbital along the axis of Vzz holds 0.83 electrons, and the two across it 0.82 each on average. These counts move charge from anions to cations, so they compare only between sites with like neighbours, and to about 0.03 electron. In our tests an imbalance of under 0.2 electron followed the gradient poorly.", "The remaining notes are on the crystal's structure and ground state.", "In r²SCAN+rVV10, a gap as narrow as this crystal's is often half the real one, or less."]}, "run_times": {"this_property": ["r²SCAN+rVV10 single point with electric field gradients (12 atoms, 162 k-points): 21 s on 4 vCPUs (AMD EPYC).", "r²SCAN+rVV10 single point (12 atoms, 162 k-points): 30 s on 4 vCPUs (AMD EPYC).", "Together these used 3.4 vCPU-minutes."]}}